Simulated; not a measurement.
{"formula": "CsKYb2P2", "space_group": "P4mm", "property": "effective masses", "method": {"name": "r²SCAN+rVV10 without spin–orbit coupling or phonons, as the bare bands' conductivity masses, averaged over each edge's carriers at 300 K", "program": "The DFT code and BoltzTraP2 26.3.1", "known_error": "Our tests don't cover masses that fail their checks, or that are from a gap under 0.1 eV."}, "notes": ["Values are capped at 50 mₑ. A heavier mass is only rough, and the interpolation's noise can make it far too light.", "The remaining notes are on the crystal's structure and ground state.", "r²SCAN binds trivalent Yb too weakly, by about 0.6 eV for each Yb atom beyond its usual error, and divalent YbCl₂ by 0.4, in our tests against measurement.", "r²SCAN puts ytterbium's filled 4f states too high, so the real gap may be much wider than r²SCAN's."], "caution": "Some of these results are doubtful; see the notes after them.", "values": {"electron_mass_mₑ": null, "hole_mass_mₑ": null}, "structure": {"cell": {"a": 4.939, "c": 7.839}, "sites": [["Cs", "1a", 0, 0, 0], ["K", "1b", 0.5, 0.5, 0.2454], ["Yb", "2c", 0.5, 0, 0.6197], ["P", "1a", 0, 0, 0.4453], ["P", "1b", 0.5, 0.5, 0.8003]], "relaxed_in": "r²SCAN+rVV10", "starting_structure": "a calculated one from the Open Quantum Materials Database"}, "ground_state": {"method": "r²SCAN+rVV10", "program": "dft", "energy_above_hull_meV_per_atom": 67, "magnetic_order": "none"}, "notes_on_the_results": {"notes": ["Carrier masses, by BoltzTraP2 on the DFT code's bands in r²SCAN+rVV10 without spin–orbit coupling, whose gap is 0.09 eV. They are averaged over the carriers in all of a band edge's valleys at 300 K, with one relaxation time. Below, k is in the reciprocal axes of the conventional cell. The figures in these notes are only a guide, and aren't given as values.", "Electrons, whose edge lies at M: 0.95 mₑ in the ab plane and 0.47 along c, with a harmonic mean of 0.71. Their density-of-states mass, with all bands and valleys, is 0.67 mₑ. At the edge's own wavevector, the next band lies 0.52 eV higher. Among the states within 0.1 eV of the edge, that vertical distance falls to about 0.47 eV.", "Holes, whose edge lies at a point near k = (0.26, 0.26, 0.43): 45.1 mₑ in the ab plane and 450 along c, with a harmonic mean of 64. Their band comes within 0.02 eV of that edge at M, where the gap counts as direct. Their density-of-states mass, with all bands and valleys, is 71 mₑ. At the edge's own wavevector, the next band lies 0.03 eV lower. Among the states within 0.1 eV of the edge, that vertical distance falls to zero.", "With a gap under 0.1 eV the masses are unsure, since a slight error in the levels could close it, or change a light mass greatly.", "A check of the slopes at some points suggests that the interpolation makes the holes about 8% too heavy.", "r²SCAN+rVV10 puts ytterbium's filled 4f states too high, so the holes here may be theirs where a real crystal's aren't.", "The remaining notes are on the crystal's structure and ground state.", "Spin–orbit coupling takes the ground state's density of states at the Fermi level from 0.00 to 0.79 per eV per atom."]}, "run_times": {"this_property": ["r²SCAN+rVV10 single point with band energies, 3 runs (6 atoms, 128 k-points): from 10 s (bands at 40 k-points) to 15 s (bands at 1 k-point) on 4 vCPUs (Intel Xeon), summing to 40 s.", "r²SCAN+rVV10 single point with band energies, 3 runs (6 atoms, 128 k-points): from 7 s to 26 s (both of those: bands at 320 k-points) on 16 vCPUs, summing to 47 s.", "BoltzTraP2, band interpolation and Boltzmann transport (6 atoms, 16 bands, 215 irreducible k-points): 8 s on 4 vCPUs (Intel Xeon).", "Together these used 16 vCPU-minutes."]}}